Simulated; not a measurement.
{"formula": "Sc2Zr8O19", "space_group": "P-4m2", "property": "lattice thermal conductivity", "of": {"temperature_K": 300}, "method": {"name": "harmonic phonons by finite displacements in r²SCAN", "program": "Our DFT code for the forces and phonopy 4.13 for the interpolation, with our own scripts for the force constants and sums", "known_error": "In our tests of r²SCAN, 11 of 136 crystals with a measured structure had an imaginary mode, and in 7 crystals whose lowest mode was at 20i to 73i cm⁻¹, VASP's lay within 9 cm⁻¹ of it."}, "notes": ["The remaining notes are on the crystal's structure and ground state.", "The gap in r²SCAN is typically 20 to 30% too narrow, by our tests."], "caution": "Some of these results are doubtful; see the notes after them.", "structure": {"cell": {"a": 3.597, "c": 25.477}, "sites": [["Sc", "2g", 0, 0.5, 0.4479], ["Zr", "2g", 0, 0.5, 0.05], ["Zr", "2g", 0, 0.5, 0.2519], ["Zr", "2g", 0, 0.5, 0.6458], ["Zr", "2g", 0, 0.5, 0.8495], ["O", "1a", 0, 0, 0], ["O", "1b", 0.5, 0.5, 0], ["O", "1c", 0.5, 0.5, 0.5], ["O", "2e", 0, 0, 0.1048], ["O", "2e", 0, 0, 0.2091], ["O", "2e", 0, 0, 0.313], ["O", "2e", 0, 0, 0.4172], ["O", "2f", 0.5, 0.5, 0.0962], ["O", "2f", 0.5, 0.5, 0.1939], ["O", "2f", 0.5, 0.5, 0.2934], ["O", "2f", 0.5, 0.5, 0.3942]], "relaxed_in": "r²SCAN", "starting_structure": "a calculated one from the Alexandria database"}, "values": {"conductivity_W_per_m_K": null}, "ground_state": {"method": "r²SCAN", "program": "our DFT code", "energy_above_hull_meV_per_atom": 77, "magnetic_order": "none"}, "notes_on_the_results": {"notes": ["No conductivity was calculated, since the Boltzmann equation needs every phonon to be real.", "There are imaginary modes at 2 of the 6 wavevectors that were calculated. The lowest calculated mode is 184i cm⁻¹ at A. It has 99% of its kinetic energy on O, and moves the atoms mostly perpendicular to c. O moves furthest. So the crystal would distort at 0 K, unless zero-point motion prevents it. Heat can make such a structure stable, which harmonic phonons can't show."]}, "run_times": {"this_property": ["Our DFT code, r²SCAN single point (29 atoms, 128 k-points): 82 s on 4 vCPUs (AMD EPYC).", "Our DFT code, r²SCAN single point, 129 runs: from 30 s (29 atoms, 128 k-points) to 2.2 min (58 atoms, 64 k-points) on 16 vCPUs (AMD EPYC), summing to 2.6 h.", "Our DFT code, r²SCAN DFPT permittivity and Born charges with their ground state (29 atoms, 49 k-points, further k-points of its own for the field's response): 32 s on 16 vCPUs (AMD EPYC).", "phonopy, phonon spectrum and thermal properties from given force constants (29 atoms): 10 s on 4 vCPUs (Intel Xeon).", "phonopy, phonon density of states from given force constants (29 atoms): 2 s on 4 vCPUs (Intel Xeon).", "Together these used 42 vCPU-hours."]}}